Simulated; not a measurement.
{"formula": "Mg2BiN", "space_group": "R-3m", "property": "plasma frequency and Fermi velocity", "method": {"name": "r²SCAN", "program": "The DFT code and BoltzTraP2 26.3.1", "known_error": "In our tests on 28 metals, its plasma frequencies missed the measured ones by 13% in the median and were mostly too high, most of all in the magnets Fe and FeSn, at 1.7 and 2.6 times the measured."}, "notes": ["BoltzTraP2 interpolated the bands from 968 irreducible k-points. The sums over the Fermi surface are at 300 K, without spin–orbit coupling. The plasma frequency is Drude's, unscreened. All electrons are taken to have one mean free path λ, which isn't calculated. Correlations that make electrons heavier are left out."], "structure": {"cell": {"a": 3.307, "c": 22.271}, "sites": [["Mg", "6c", 0, 0, 0.2117], ["Bi", "3a", 0, 0, 0], ["N", "3b", 0, 0, 0.5]], "relaxed_in": "r²SCAN", "starting_structure": "a calculated one from the Alexandria database"}, "values": {"plasma_frequency_eV": 6.18, "rms_fermi_velocity_1e5_m_per_s": 16.7, "resistivity_times_mean_free_path_1e-16_ohm_m2": 21.6, "lowest_plasma_frequency_eV": 0.38, "highest_plasma_frequency_eV": 7.57, "resistivity_times_mean_free_path_along_best_axis_1e-16_ohm_m2": 14.4, "resistivity_times_mean_free_path_along_worst_axis_1e-16_ohm_m2": null}, "ground_state": {"method": "r²SCAN", "program": "dft", "energy_above_hull_meV_per_atom": 29, "magnetic_order": "none"}, "notes_on_the_results": {"notes": ["The plasma frequency is 7.57 eV in the ab plane and 0.38 along c, with a root mean square of 6.18. On their own k-mesh, these sums have 0.093 states per eV and atom at the Fermi level.", "The resistivity times λ is 14.4 × 10⁻¹⁶ Ω m² in the ab plane and 5200 along c, with a harmonic mean of 21.6. A product of over 999 isn't given as a value, since it is only rough, and the k-mesh's noise can make it far too low."]}, "run_times": {"this_property": ["r²SCAN single point with band energies, 4 runs (4 atoms, 722 k-points): from 12 s to 18 s (both of those: bands at 320 k-points) on 4 vCPUs (AMD EPYC), summing to 61 s.", "r²SCAN single point with band energies (4 atoms, 722 k-points, bands at 968 k-points): 9 s on 16 vCPUs (AMD EPYC).", "BoltzTraP2, band interpolation and Boltzmann transport, 3 runs (4 atoms, 2 bands): from 7 s (319 irreducible k-points) to 10 s (968 irreducible k-points) on 4 vCPUs (AMD EPYC), summing to 26 s.", "Together these used 8.2 vCPU-minutes."]}}